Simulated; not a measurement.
{"formula": "MgPd2Au3", "space_group": "P-1", "property": "electric field gradients and quadrupole couplings", "method": {"name": "r²SCAN", "program": "our DFT code", "known_error": "These runs use's own PAW data, which differ from the ground state's."}, "notes": ["The gradients are for atoms at rest. Vzz is the tensor's principal value of largest size. A coupling is the size of eQVzz/h, for the isotope's tabulated quadrupole moment Q (Stone, IAEA, INDC(NDS)-0833, 2021). A site's number counts its element's sites in the structure's order.", "Spin–orbit coupling is left out, which can move the gradients at and beside Au. In our tests it moved some heavy elements' by next to nothing, and Bi's in Bi₂Se₃ by over half."], "caution": "Some of these results are doubtful; see the notes after them.", "values": {"sites": {"Mg": {"Vzz_1e21_V_per_m2": -0.43, "asymmetry": 0.25, "isotope": "25Mg", "quadrupole_coupling_size_MHz": 2.08, "highest_NQR_line_MHz": 0.617}, "Pd1": {"Vzz_1e21_V_per_m2": 2.95, "asymmetry": 0.04, "isotope": "105Pd", "quadrupole_coupling_size_MHz": 47.1, "highest_NQR_line_MHz": 14.1}, "Pd2": {"Vzz_1e21_V_per_m2": 3.55, "asymmetry": 0.28, "isotope": "105Pd", "quadrupole_coupling_size_MHz": 56.6, "highest_NQR_line_MHz": 16.7}, "Au1": {"Vzz_1e21_V_per_m2": 9.11, "asymmetry": 0.74, "Vzz_axis": "at 47° to its shortest bond (to Mg)", "isotope": "197Au", "quadrupole_coupling_size_MHz": 120, "highest_NQR_line_MHz": 65.5}, "Au2": {"Vzz_1e21_V_per_m2": -9.35, "asymmetry": 0.71, "Vzz_axis": "at 90° to its shortest bond (to Mg)", "isotope": "197Au", "quadrupole_coupling_size_MHz": 124, "highest_NQR_line_MHz": 66.8}, "Au3": {"Vzz_1e21_V_per_m2": 7.45, "asymmetry": 0.65, "Vzz_axis": "along its bonds to Au and Mg", "isotope": "197Au", "quadrupole_coupling_size_MHz": 98.6, "highest_NQR_line_MHz": 52.6}}}, "structure": {"cell": {"a": 4.951, "b": 6.439, "c": 6.988, "alpha": 112.14, "beta": 90.7, "gamma": 105.33}, "sites": [["Mg", "2i", 0.1294, 0.1216, 0.3583], ["Pd", "2i", 0.2096, 0.876, 0.9582], ["Pd", "2i", 0.4448, 0.1257, 0.7028], ["Au", "2i", 0.0354, 0.3653, 0.7835], ["Au", "2i", 0.2971, 0.636, 0.5447], ["Au", "2i", 0.3719, 0.3666, 0.1205]], "relaxed_in": "r²SCAN", "starting_structure": "a calculated one from the Alexandria database"}, "ground_state": {"method": "r²SCAN", "program": "our DFT code", "energy_above_hull_meV_per_atom": 55, "magnetic_order": "none"}, "notes_on_the_results": {"notes": ["By Löwdin's projections in our DFT code, Au1's d orbitals hold 9.77 electrons, and dxy + dx²−y² − (dxz + dyz)/2 − dz² is −0.01, with z along the axis of Vzz; Au2's d orbitals hold 9.78 electrons, and dxy + dx²−y² − (dxz + dyz)/2 − dz² is +0.02, with z along the axis of Vzz; Au3's d orbitals hold 9.75 electrons, and dxy + dx²−y² − (dxz + dyz)/2 − dz² is −0.01, with z along the axis of Vzz. These counts move charge from anions to cations, so they compare only between sites with like neighbours, and to about 0.03 electron. A positive imbalance makes Vzz more positive, but uneven p orbitals, which aren't counted, often outweigh it.", "The gradient at Pd1 and Pd2 is what is left of large parts that cancel. In our repeats of gradients over 0.3 × 10²¹ V/m² that passed our other checks, our DFT code's and VASP's sizes differed by over a quarter at 3 of 36 sites of Pd.", "The gradient at Au1, Au2 and Au3 is less sure than the known error says. Those of linear gold(I) were 11 to 38% too small, and those of square-planar gold(III) up to 1.9 mm/s off, most of all where the measured one is near zero.", "At Mg, Pd1 and Pd2, a coarser mesh of k-points may change the gradient by up to a quarter, or by 0.04 × 10²¹ V/m² where it is small."]}, "run_times": {"this_property": ["Our DFT code, r²SCAN single point with electric field gradients (12 atoms, 1,053 k-points): 46 s on 16 vCPUs (Intel Xeon).", "Our DFT code, r²SCAN single point with electric field gradients on a coarser k-mesh as a check (12 atoms, 448 k-points): 93 s on 16 vCPUs (Intel Xeon).", "Our DFT code, r²SCAN single point (12 atoms, 448 k-points): 64 s on 16 vCPUs (Intel Xeon).", "Together these used 54 vCPU-minutes."]}}